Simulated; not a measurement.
{"formula": "TlDyS2", "space_group": "R-3m", "property": "phonon spectrum", "method": {"name": "harmonic phonons by finite displacements in r²SCAN+rVV10", "program": "Our DFT code for the forces and phonopy 4.13 for the interpolation, with our own scripts for the force constants and sums", "known_error": "In our tests of r²SCAN on insulators without moments, the highest optical frequency at Γ, without any longitudinal shift, was typically 1.3% from the measured one (91 crystals) and the entropy at 298 K 1.2% (62), with nine in ten within about 6 and 4%, but one soft polar mode was 30% too low."}, "notes": ["The force constants are from frozen waves at 8 distinct wavevectors, on a superlattice that is at least 15 Å across.", "The LO–TO splitting is from Born charges and ε∞ found by perturbation theory in our DFT code with r²SCAN.", "The optical frequencies at Γ are without the shift of the longitudinal modes.", "The sums over the modes are given whether or not the crystal survives to each temperature, and leave out anharmonicity and thermal expansion.", "The sums also lack the part of the 4f electrons that are held in the core.", "An instability between the calculated wavevectors could be missed, as could a weak one to a uniform strain.", "The Debye temperature is that of a Debye spectrum with the same mean frequency, and can lie far from the usual one, which rests on the sound waves.", "The dispersion's lines are in the reciprocal axes of the conventional cell, and run from Γ up to the wave that doubles the primitive cell. A point with * is interpolated, which is least sure for the lowest branches, and can make a real mode imaginary. At ζ = 0 the longitudinal modes have their shift for that direction.", "Wavevectors q are in the reciprocal axes of the conventional cell.", "The vibrations are calculated without spin–orbit coupling, which can shift them with such heavy atoms.", "Our tests of these vibrations against measurement had no crystal with a partly filled 4f shell in the core.", "The remaining notes are on the crystal's structure and ground state.", "Dy is calculated as trivalent, with its 4f electrons held in the core, so their moment and levels are left out. Its PAW file is pslibrary's, regenerated with an added f projector that was set by agreement with VASP.", "The gap in r²SCAN+rVV10 is typically 20 to 30% too narrow, by our tests.", "With spin–orbit coupling a gap in r²SCAN+rVV10 is usually too narrow, so it needn't be nearer the real one than the gap without.", "The ground state's values with spin–orbit coupling are our DFT code's without it, plus the changes that VASP finds in r²SCAN, since our DFT code can't add it with our PAW files that hold 4f electrons in the core."], "caution": "The crystal's structure or ground state is in some doubt; see the notes after the results.", "values": {"has_imaginary_modes": false, "highest_frequency_cm-1": 291, "optical_frequencies_at_gamma_cm-1": [45, 45, 74, 178, 178, 213, 221, 221, 279], "highest_longitudinal_frequency_at_gamma_cm-1": 291, "frequencies_at_zone_boundary_cm-1": {"q = (0, 0, 3/2)": [32, 32, 41, 41, 74, 75, 185, 185, 216, 216, 280, 289], "q = (0, 1/2, 1)": [35, 38, 48, 77, 83, 142, 196, 198, 216, 223, 227, 281], "q = (1/2, 0, 1/2)": [38, 39, 57, 78, 83, 140, 190, 204, 208, 229, 243, 274]}, "dispersion_cm-1": {"(ζ, 0, 0)": {"ζ = 0": [0, 0, 0, 45, 48, 75, 178, 213, 221, 221, 279, 284], "ζ = 3/8*": [38, 38, 53, 78, 80, 130, 200, 201, 210, 229, 237, 280], "ζ = 3/4": [31, 33, 45, 63, 75, 102, 188, 195, 219, 221, 250, 279], "ζ = 9/8*": [32, 33, 49, 50, 66, 80, 187, 201, 215, 217, 272, 283], "ζ = 3/2": [35, 38, 48, 77, 83, 142, 196, 198, 216, 223, 227, 281]}, "(ζ, ζ, 0)": {"ζ = 0": [0, 0, 0, 45, 48, 75, 178, 213, 221, 221, 279, 284], "ζ = 1/6*": [34, 37, 49, 75, 81, 108, 198, 204, 217, 227, 241, 282], "ζ = 1/4": [36, 43, 51, 74, 101, 131, 194, 212, 214, 229, 231, 275], "ζ = 1/3*": [34, 49, 49, 75, 124, 124, 197, 207, 213, 232, 241, 271], "ζ = 1/2": [35, 38, 48, 77, 83, 142, 196, 198, 216, 223, 227, 281]}, "(0, 0, ζ)": {"ζ = 0": [0, 0, 0, 45, 45, 108, 178, 178, 221, 221, 279, 291], "ζ = 3/8*": [12, 12, 20, 45, 45, 106, 179, 179, 221, 221, 279, 291], "ζ = 3/4*": [22, 22, 40, 44, 44, 99, 181, 181, 219, 219, 279, 290], "ζ = 9/8*": [29, 29, 42, 42, 58, 89, 184, 184, 217, 217, 280, 290], "ζ = 3/2": [32, 32, 41, 41, 74, 75, 185, 185, 216, 216, 280, 289]}}, "density_of_states": {"bin_width_cm-1": 20, "percent_of_modes": [0, 14, 12, 10, 6, 3, 5, 0, 0, 9, 17, 11, 3, 7, 3]}, "mean_frequency_cm-1": 146, "mean_frequency_by_element_cm-1": {"Tl": 44, "Dy": 107, "S": 217}, "debye_temperature_of_the_mean_frequency_K": 281, "widest_gap_cm-1": 36, "branch_groups": [{"branches": 6, "range_cm-1": [0, 142], "kinetic_energy_percent": {"Tl": 50, "Dy": 43}}, {"branches": 6, "range_cm-1": [178, 291], "kinetic_energy_percent": {"S": 93}}], "zero_point_energy_meV_per_atom": 27.2, "vibrational_free_energy_meV_per_atom": {"50 K": 26, "100 K": 19, "200 K": -6, "298 K": -43, "600 K": -198, "1000 K": -463}, "vibrational_entropy_J_per_K_mol_atoms": {"50 K": 7.9, "100 K": 17.2, "200 K": 31.0, "298 K": 40.2, "600 K": 57.1, "1000 K": 69.8}, "isochoric_heat_capacity_J_per_K_mol_atoms": {"50 K": 10.1, "100 K": 17.0, "200 K": 22.2, "298 K": 23.6, "600 K": 24.6, "1000 K": 24.8}, "isochoric_specific_heat_at_298_K_J_per_g_K": 0.219, "mean_on_site_force_constant_N_per_m": {"Tl": 27, "Dy": 136, "S": 93}, "rms_displacement_along_one_axis_at_298_K_Å": {"Tl": 0.147, "Dy": 0.088, "S": 0.094}, "rms_displacement_along_one_axis_at_0_K_Å": {"Tl": 0.045, "Dy": 0.035, "S": 0.052}, "rms_displacement_by_axis_at_298_K_Å": {"Tl": {"c": 0.155, "perpendicular to c": 0.144}, "Dy": {"c": 0.099, "perpendicular to c": 0.081}, "S": {"c": 0.096, "perpendicular to c": 0.092}}}, "structure": {"cell": {"a": 3.984, "c": 22.374}, "sites": [["Tl", "3a", 0, 0, 0], ["Dy", "3b", 0, 0, 0.5], ["S", "6c", 0, 0, 0.2333]], "relaxed_in": "r²SCAN+rVV10", "starting_structure": "a calculated one from the Materials Project"}, "ground_state": {"method": "r²SCAN+rVV10", "program": "our DFT code", "energy_above_hull_meV_per_atom": 0, "magnetic_order_without_4f_moments": "none"}, "notes_on_the_results": {"notes": ["The zone's boundary is listed only where a wave doubles the cell. The softest mode there has 100% of its kinetic energy on Tl, and moves the atoms mostly perpendicular to c. Tl moves furthest.", "The remaining notes are on the crystal's structure and ground state.", "The ground state's band edges weren't searched for again with spin–orbit coupling, so its gap with that may be too wide."]}, "run_times": {"this_property": ["Our DFT code, r²SCAN+rVV10 single point, 19 runs: from 8 s (4 atoms, 256 k-points) to 29 s (8 atoms, 128 k-points) on 4 vCPUs (AMD EPYC), summing to 7.2 min.", "Our DFT code, r²SCAN+rVV10 single point, 15 runs (16 atoms, 64 k-points): 11 to 21 s each on 16 vCPUs (AMD EPYC), summing to 4.4 min.", "Our DFT code, r²SCAN DFPT permittivity and Born charges with their ground state (4 atoms, 196 k-points, 256-point k-mesh for the field's response in a reduced basis, 1,920-point k-mesh for the sum of the electric susceptibility): 2.7 min on 4 vCPUs (AMD EPYC).", "phonopy, phonon spectrum and thermal properties from given force constants (4 atoms): 2 s on 4 vCPUs (AMD EPYC).", "phonopy, phonon density of states from given force constants (4 atoms): 2 s on 4 vCPUs (AMD EPYC).", "phonopy, phonon dispersion from given force constants (4 atoms): 2 s on 4 vCPUs (AMD EPYC).", "Together these used 1.8 vCPU-hours."]}}